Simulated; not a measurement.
{"material": "amorphous Sn₆₁Ge₂₅In₁₄ oxide", "nominal_atomic_percent": {"Ge": 8.53, "In": 4.78, "O": 65.87, "Sn": 20.82}, "how_its_cells_were_made": "The learned potential PET-MAD-S 1.6 cooled 6 melts of about 101 atoms (starting temperature 3400 to 3700 K) at 74 to 82 K/ps, with its pressure corrected to DFT's, to 45% of their starting temperature, and then to 300 K in a few ps. VASP, in r²SCAN+rVV10 without spin, then relaxed each glass's atoms and volume at 0 K. Springs kept the hot anions from pairing. So fast a quench leaves more disorder than a real glass has, and the composition may really crystallise or unmix.", "cell": "Number 2 of 6. One cell's values scatter about the glass's.", "atoms_in_the_cell": {"Ge": 8, "In": 6, "O": 67, "Sn": 21}, "structure": {"method": "A learned potential's quench, last relaxed in r²SCAN+rVV10 by our DFT code.", "cubic_cell_side_angstrom": 10.795, "positions_angstrom": {"Ge": [[0.73, 9.78, 7.48], [3.84, 4.87, 10.77], [0.65, 3.1, 1.19], [2.71, 7.04, 5.3], [1.7, 3.12, 9.02], [6.03, 0.52, 7.43], [7.35, 6.51, 8.47], [4.83, 7.67, 9.55]], "In": [[3.26, 1.52, 6.6], [3.05, 10.78, 9.54], [0.09, 6.36, 7.56], [8.79, 3.79, 4.9], [3.58, 5.3, 7.62], [5.58, 7.26, 2.48]], "O": [[6.42, 7.91, 4.29], [8.84, 10.17, 5.73], [1.35, 3.18, 2.77], [2.1, 0.39, 2.69], [10.18, 1.81, 1.15], [3.37, 3.86, 9.31], [8.5, 8.15, 9.3], [9.17, 8.1, 2.59], [5.15, 1.78, 3.0], [3.76, 6.26, 9.55], [0.79, 5.72, 9.37], [4.38, 6.31, 5.88], [7.55, 4.09, 10.33], [2.2, 2.4, 5.07], [3.86, 3.96, 3.12], [10.21, 10.58, 3.16], [8.84, 1.84, 3.99], [10.75, 8.27, 0.33], [1.24, 7.9, 4.56], [3.51, 8.74, 5.44], [0.79, 6.28, 2.32], [2.19, 4.91, 0.77], [4.61, 0.87, 10.68], [4.35, 0.22, 7.76], [2.08, 9.37, 8.4], [7.19, 10.46, 8.38], [6.15, 5.28, 7.8], [3.72, 0.46, 4.72], [8.37, 1.79, 9.64], [6.69, 5.47, 2.29], [4.18, 3.49, 6.6], [6.93, 0.8, 0.87], [10.31, 4.34, 0.7], [2.07, 6.67, 6.93], [2.05, 8.74, 1.99], [1.06, 0.02, 10.61], [8.99, 6.38, 0.48], [2.09, 1.53, 8.33], [0.99, 10.68, 5.97], [4.77, 9.76, 2.79], [6.14, 1.56, 5.94], [6.1, 9.93, 5.95], [1.71, 2.53, 10.75], [6.37, 6.89, 9.92], [10.64, 2.8, 9.03], [8.14, 3.38, 6.92], [7.59, 2.97, 2.0], [9.33, 5.01, 3.26], [1.6, 4.11, 7.48], [5.08, 3.63, 0.61], [4.3, 9.0, 10.57], [6.05, 2.21, 8.4], [4.74, 8.26, 7.96], [6.64, 3.98, 4.7], [3.62, 7.17, 3.51], [7.3, 7.69, 7.09], [10.44, 2.58, 5.76], [10.11, 10.68, 8.25], [2.1, 5.37, 4.56], [9.28, 10.35, 0.69], [9.11, 7.45, 5.16], [4.27, 6.11, 1.28], [6.73, 8.62, 1.2], [8.91, 5.62, 8.37], [10.44, 5.3, 5.67], [7.35, 10.51, 3.31], [10.44, 8.38, 7.28]], "Sn": [[8.21, 8.87, 4.18], [8.66, 8.35, 0.52], [8.39, 4.75, 1.42], [6.14, 3.57, 6.67], [10.22, 0.72, 5.0], [5.47, 10.2, 0.95], [8.8, 3.61, 8.8], [8.59, 9.27, 7.63], [8.55, 1.02, 2.17], [2.86, 9.44, 3.65], [2.71, 5.61, 2.61], [0.55, 9.9, 1.52], [5.83, 3.72, 2.82], [6.32, 2.31, 10.4], [10.42, 6.7, 3.91], [5.69, 0.29, 4.33], [10.15, 0.93, 9.99], [5.43, 8.02, 6.12], [1.11, 3.93, 5.57], [0.31, 6.27, 0.35], [3.03, 2.04, 3.3]]}}, "density": {"method": "The volume that VASP's r²SCAN+rVV10 gave after the learned potential's quench.", "known_error": "It was 4% from the measured density (root mean square) in 45 oxide glasses and dense films.", "g_per_cm3": 6.38}, "thermal_conductivity": {"method": "Calculated by the harmonic theory of Allen and Feldman, in r²SCAN+rVV10 without spin, by our plane-wave PAW DFT code. That relaxed the cell's atoms again at its volume, to 0.003 eV/Å, and found its force constants by perturbation theory, at 500 eV and Γ. They were interpolated to 4×4×4 wavevectors, with the long-ranged forces of the Born charges. A mode's diffusivity sums its couplings to the others by the heat flux, and we gave that sum's delta function a Gaussian's standard deviation of 1.1 meV, which is four spacings of the lower half of the modes. The modes have Bose–Einstein statistics, and the structure is frozen at every temperature. Anharmonicity, the long free paths of sound waves, any electrons' heat and a film's interfaces are left out.", "known_error": "It usually reads low, and it failed its check on films. For about 55 bulk oxide glasses at room temperature, it gave a median 0.8 of the measured value, and 0.65 to 1.1 for eight in ten. About a quarter of those were measured as diffusivities, which we multiplied by our own heat capacities. For 19 oxide and nitride films the median was 0.8 too, but that range was 0.5 to 1.6, and it predicted the changes between one laboratory's films no better than assuming none. In–Zn and In–Ga–Zn oxides read 0.45 to 0.75, and no oxide of Hf or Zr could be checked. Other temperatures are nearly unchecked, and the cold values can be much lower still, as Si₃N₄'s was at 100 K.", "at_300_k_w_per_m_k": 0.819, "along_x_y_and_z_at_300_k_w_per_m_k": [0.823, 0.791, 0.841], "by_temperature_w_per_m_k": {"100 K": 0.443, "150 K": 0.593, "200 K": 0.696, "250 K": 0.768, "300 K": 0.819, "400 K": 0.881, "500 K": 0.916, "600 K": 0.936}}, "dielectric_response": {"method": "Perturbation theory in r²SCAN+rVV10 by our DFT code, on a shifted 2×2×2 mesh, with the ions' part from the harmonic modes at Γ. One soft mode can dominate that part in a cell.", "known_error": "These weren't themselves checked against measurements. In 356 oxide cells both constants were a median 2% above those of a method in VASP, whose static constant erred by about 25% against measured oxides. That one was 1.6 to 1.8 times too high for five of nine films with much La or Zr, and only 0.4 to 0.6 of the four highest measured constants, those of Nb₂O₅, SrTa₂O₆, LaLuO₃ and a bismuth borate.", "electronic_dielectric_constant": 4.2, "static_dielectric_constant": 13.9, "mean_born_charges_e": {"Ge": 3.72, "In": 3.48, "O": -2.05, "Sn": 4.12}}, "run_times": ["r²SCAN+rVV10 relaxation, perturbation theory with a field and Allen–Feldman sums in our DFT code (102 atoms): 748 s on 16 vCPUs (AMD EPYC)."]}